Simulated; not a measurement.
{"formula": "SrDy2CuO5", "space_group": "Pnma", "property": "magnetic ground state among collinear orders", "method": {"name": "r²SCAN+U (U = 3 eV on Cu)", "program": "our DFT code", "known_error": "It can choose the wrong order, or give one to a crystal that really has none, and on three antiferromagnets of divalent Cu in our tests, r²SCAN with a U made the strongest coupling 1.3 to 1.9 times the measured one. Its competing phases and elements may have used any of our builds. Put on one zero, their energies agreed within 0.13 meV per atom in nine of ten, but about one magnetic run in fifty ended in another state."}, "notes": ["The moments are spins alone, and a site's is that within a sphere whose radius is about 0.4 of its atom's shortest bond.", "A label such as O2 counts that element's sites, in the structure's order.", "Dy is calculated as trivalent, with its 4f electrons held in the core, so their moment and levels are left out. Its PAW file is pslibrary's, regenerated with an added f projector that was set by agreement with VASP.", "In our tests on ten oxides and oxychlorides of divalent Cu, the gap in r²SCAN with a U missed measured ones by 0.4 eV on average, and was from 1.0 too narrow to 0.4 too wide."], "caution": "Some of these results are doubtful; see the notes after them.", "structure": {"cell": {"a": 11.999, "b": 5.602, "c": 7.083}, "sites": [["Sr", "4c", 0.0875, 0.25, 0.0817], ["Dy", "4c", 0.2123, 0.25, 0.6158], ["Dy", "4c", 0.4266, 0.25, 0.8952], ["Cu", "4c", 0.3379, 0.25, 0.2834], ["O", "4c", 0.4049, 0.25, 0.5736], ["O", "8d", 0.0665, 0.5082, 0.667], ["O", "8d", 0.2239, 0.0064, 0.3503]], "relaxed_in": "r²SCAN+U (U = 3 eV on Cu)", "starting_structure": "a measured one from the Crystallography Open Database"}, "values": {"magnetic_order_without_4f_moments": "antiferromagnetic", "kind_of_order_is_decided_in_this_method": true, "net_moment_without_4f_moments_μB_per_formula_unit": 0.0, "site_moments_without_4f_moments_μB": {"Cu": [0.66, -0.66], "O2": [0.08, -0.08], "O3": [0.08, -0.08]}, "list_of_orders": [{"order": "the ground state's order (spins opposed in half of the Cu–Cu pairs at 4.98 Å, half at 5.69 Å, none at 6.02 Å and all at 7.08 Å)", "energy_meV_per_magnetic_atom": -7.4}, {"order": "spins opposed in half of the Cu–Cu pairs at 4.98 Å, half at 5.69 Å, none at 6.02 Å and none at 7.08 Å", "energy_meV_per_magnetic_atom": -7.4}, {"order": "spins opposed in none of the Cu–Cu pairs at 4.98 Å, all at 5.69 Å, all at 6.02 Å and none at 7.08 Å", "energy_meV_per_magnetic_atom": -6.9}, {"order": "spins opposed in all of the Cu–Cu pairs at 4.98 Å, none at 5.69 Å, all at 6.02 Å and none at 7.08 Å", "energy_meV_per_magnetic_atom": -6.0}, {"order": "parallel spins", "energy_meV_per_magnetic_atom": 0}]}, "ground_state": {"method": "r²SCAN+U", "program": "our DFT code", "energy_above_hull_meV_per_atom": 23}, "notes_on_the_results": {"notes": ["By their coarse meshes of k-points, the list's energies can be several meV off.", "Spins are opposed in half of the Cu–Cu pairs at 4.98 Å and in all at 5.60 Å. The spins form alternating (011) layers, 4.4 Å apart.", "This is the lowest state found from 14 collinear starts. The list's distances and energies, per Cu, are from rougher runs with fewer k-points, on the structure relaxed from parallel spins. With the full k-points, and relaxed only where that promised a gain, this state lies 7.5 meV per Cu below parallel spins. Relaxing this order promised next to no gain, so its structure is the one to which the parallel start relaxed. The list leaves out further states, from −4.5 up.", "The electrons with a U may settle in several states, and this is the lowest that a search found in this cell."]}}